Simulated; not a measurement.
{"formula": "C10H10CuN4O6", "space_group": "P2_1/c", "property": "band gap", "method": {"name": "HSE06, without phonons or spin–orbit coupling", "program": "dft", "known_error": "In our tests on nine magnetic oxides of copper, HSE06's gap was always wider than the measured one, by 1.4 eV on average."}, "notes": ["Excitations within a partly filled d shell can absorb light far below this gap.", "Coordinates of k are in the reciprocal axes of the conventional cell.", "The remaining notes are on the crystal's structure and ground state.", "r²SCAN binds monovalent Cu in oxides too weakly against divalent Cu and the metal, by about 0.1 eV for each Cu atom in our test against measurement. So it makes Cu₂O unstable against CuO and Cu, though the real one is stable.", "r²SCAN+rVV10 can choose the wrong magnetic order, or give one to a crystal that really has none."], "caution": "The crystal's structure or ground state is in some doubt; see the notes after the results.", "values": {"band_gap_eV": 3.75, "gap_type": "direct", "valence_top_at": "zone-boundary point k = (0.5, 0.5, 0)", "conduction_bottom_at": "zone-boundary point k = (0.5, 0.5, 0)", "least_direct_gap_eV": 3.75, "sizes_of_the_largest_moments_within_atomic_spheres_μB": {"Cu": 0.75}}, "structure": {"cell": {"a": 5.311, "b": 11.454, "c": 9.471, "beta": 103.28}, "sites": [["Cu", "2a", 0, 0, 0], ["C", "4e", 0.0004, 0.2301, 0.0903], ["C", "4e", 0.0556, 0.1515, 0.6074], ["C", "4e", 0.1831, 0.6665, 0.3364], ["C", "4e", 0.2237, 0.1063, 0.5302], ["C", "4e", 0.3253, 0.1817, 0.4424], ["O", "4e", 0.2082, 0.5573, 0.3647], ["O", "4e", 0.2953, 0.7208, 0.2562], ["O", "4e", 0.3483, 0.5383, 0.7072], ["N", "4e", 0.1097, 0.1631, 0.0057], ["N", "4e", 0.2711, 0.2046, 0.9316], ["H", "4e", 0.0308, 0.5987, 0.8215], ["H", "4e", 0.2775, 0.015, 0.5376], ["H", "4e", 0.3586, 0.6229, 0.7176], ["H", "4e", 0.4548, 0.1528, 0.376], ["H", "4e", 0.5059, 0.5146, 0.6782]], "relaxed_in": "r²SCAN+rVV10", "starting_structure": "a measured one from the Crystallography Open Database"}, "ground_state": {"method": "r²SCAN+rVV10", "program": "dft", "energy_above_hull_meV_per_atom": 250, "band_gap_eV": 1.7, "magnetic_order": "ferromagnetic", "kind_of_order_is_decided_in_this_method": false}, "notes_on_the_results": {"notes": ["Both edges belong to the majority spin.", "The valence bands are as high at the zone-boundary point k = (0.5, 0, 0), to within 0.01 eV.", "The remaining notes are on the crystal's structure and ground state.", "The magnetic order is undecided, since the lowest states are too close to rank with confidence."]}, "run_times": {"this_property": ["HSE06 single point with band energies (62 atoms, 12 k-points, bands at 6 k-points, spin-polarised): 98 s on 16 vCPUs (Intel Xeon)."]}}